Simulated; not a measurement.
{"formula": "Cs3(B12H12)Cl", "space_group": "R-3m", "property": "surface energy and band edges", "of": {"face": "(1 0 -1 1)", "terminations": ["Cs2Cl, with H at 0.79 Å beneath it as cut", "H, with H at 0.87 Å and B at 1.15 Å beneath it as cut"]}, "method": {"name": "r²SCAN on a slab", "program": "dft"}, "notes": ["The cut breaks 19.5 Cs–H (3.08 to 3.37 Å) and 1.9 Cs–Cl (3.58 Å) bonds per nm², besides 5.8 H–Cl (3.46 Å) contacts, for the two new faces together.", "The slab's two sides differ, so its energy and stress are their means, and any pair of numbers is in the order of the terminations.", "The slab is bare and stoichiometric. A learned potential (PET-OMat) chose its cut.", "The remaining notes are on the crystal's structure and ground state.", "The gap in r²SCAN is typically 20 to 30% too narrow, by our tests."], "caution": "Some of these results are doubtful; see the notes after them.", "structure": {"cell": {"a": 10.387, "c": 11.784}, "sites": [["Cs", "9d", 0.5, 0, 0.5], ["B", "18h", 0.0569, 0.9431, 0.3862], ["B", "18h", 0.0922, 0.9078, 0.5271], ["H", "18h", 0.0976, 0.9024, 0.306], ["H", "18h", 0.1575, 0.8425, 0.5473], ["Cl", "3a", 0, 0, 0]], "relaxed_in": "r²SCAN", "starting_structure": "a calculated one from the Materials Project", "slab": {"atoms": 84, "thickness_A": 21.5, "surface_cell": {"a": 7.17, "b": 7.17, "gamma": 92.8}}}, "values": {"mean_surface_energy_J_per_m2": null, "ionisation_energy_eV": null, "electron_affinity_eV": null}, "ground_state": {"method": "r²SCAN", "program": "dft", "energy_above_hull_meV_per_atom": 0, "magnetic_order": "none"}, "notes_on_the_results": {"notes": ["Those differ slightly, which adds to the error of any difference between the runs, and can by itself fail a check.", "As cut, the slab has an electric field inside, from a polar cut or from charge that passes between its sides, and it wasn't relaxed. Another termination of this face needn't have one. Such a field tilts a slab's levels, and makes its energy depend on its thickness. So its figures are unreliable, and none is given as a value."], "on_the_method": {"known_error": "None applies, since it gives no value."}}, "run_times": {"this_property": ["The learned potential PET-OMat, first guess at the structure, which DFT may not use (28 atoms): 11 s on 4 vCPUs (AMD EPYC).", "The learned potential PET-OMat, screening and relaxations of candidate slabs, 4 runs: from 2.0 min (at most 128 atoms, 1 face) to 6.2 min (at most 128 atoms, 10 faces) on 16 vCPUs (AMD EPYC), summing to 17 min.", "r²SCAN relaxation in a fixed cell, 8 runs (cell with vacuum): from 30 s (84 atoms, 6 k-points, 5 steps) to 1.9 min (168 atoms, 6 k-points, 4 steps) on 16 vCPUs (Intel Xeon), summing to 8.9 min.", "r²SCAN single point, 16 runs: from 12 s (56 atoms, 24 k-points) to 1.7 min (168 atoms, 6 k-points, cell with vacuum) on 16 vCPUs, summing to 11 min.", "r²SCAN single point, 3 runs (28 atoms): from 8 s (36 k-points) to 25 s (45 k-points) on 4 vCPUs (Intel Xeon), summing to 53 s.", "r²SCAN single point with band energies, 4 runs (cell with vacuum): from 65 s (84 atoms, 9 k-points, bands at 17 k-points) to 5.4 min (168 atoms, 6 k-points, bands at 17 k-points) on 16 vCPUs (Intel Xeon), summing to 13 min.", "r²SCAN single point with band energies (28 atoms, 3×3×3 k-mesh, bands at 1 k-point): 6 s on 4 vCPUs (Intel Xeon).", "HSE06 single point with band energies (28 atoms, 3×3×3 k-mesh, bands at 3 k-points): 39 s on 16 vCPUs (Intel Xeon).", "HSE06 single point, 4 runs (cell with vacuum): from 36 s (56 atoms, 4 k-points) to 2.5 min (112 atoms, 4 k-points) on 16 vCPUs, summing to 6.7 min.", "r²SCAN single point, 2 runs (84 atoms, cell with vacuum): 43 s (9 k-points) and 5.0 min (64 k-points) on 16 vCPUs.", "Together these used 17 vCPU-hours.", "These runs were for 5 cuts of its faces together."]}}